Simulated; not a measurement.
{"formula": "Cu2Al2SeS3", "space_group": "C2", "property": "doping limits", "method": {"name": "r²SCAN supercells of the charged native defects, at one k-point, corrected for their size, and set against HSE06's band edges", "program": "VASP 6.6.1, with our DFT code for the band edges and the permittivity, and pydefect 0.10.1 for the correction", "known_error": "Where two crystals' limits differed by 0.75 eV or more, the one with the lower value had reached the higher measured carrier density in 26 of 26 p-type pairs, mostly against three oxides, and 36 of 47 n-type ones, and in wide gaps the limits can be too hopeful by 0.7 eV or more."}, "notes": ["The limits are from vacancies of Cu, Al, Se and S; interstitial Cu, Al, Se and S; the antisites S on Cu, S on Al, Se on Cu, Se on Al, Cu on S, Cu on Se, Al on S, Al on Se, Al on Cu and Cu on Al. Net charges are in brackets, with any spin. With its electrons paired, each is taken at its usual charges, or, if it has none, at growing charges of both signs, up to one that is too great for it, and beyond 4 only as far as its ions' full charges lead. Unpaired electrons are tried where one of those states has a level for them. A listed state needn't be the defect's stable one anywhere in the gap, and at a high charge may include carriers that the host traps beside it. The supercell has 48 atoms, and its images lie 10.0 Å apart. There, at one mean-value k-point, away from Γ, VASP relaxed 117 defect structures with PBEsol, and then, with r²SCAN, each defect's best at each charge that it held. A relaxation stops, often at its first step in the second functional, once it is predicted to gain under 4 meV more in the first or 8 meV in the second, and that gain is counted. One that runs out of steps may have up to 50 meV left. The size correction (after Kumagai and Oba) uses a static permittivity of 8.1 to 8.4 by axis.", "A limit is the Fermi level at which the first of these native defects costs nothing, and says nothing of whether a dopant dissolves or is shallow.", "The remaining notes are on the crystal's structure and ground state.", "r²SCAN puts Cu's and Ag's filled d levels too high, so such a compound's gap is typically 0.6 to 1.1 eV too narrow, and can close."], "structure": {"cell": {"a": 11.871, "b": 5.365, "c": 5.369, "beta": 116.57}, "sites": [["Cu", "4c", 0.1321, 0, 0.8676], ["Al", "4c", 0.1274, 0.5205, 0.3839], ["Se", "2a", 0, 0.2625, 0], ["S", "2b", 0, 0.7578, 0.5], ["S", "4c", 0.2501, 0.2652, 0.7413]], "relaxed_in": "r²SCAN", "starting_structure": "a calculated one from the Open Quantum Materials Database"}, "values": {"host_band_gap_eV": 2.85, "p_type_limit_above_valence_band_eV": -0.09, "n_type_limit_below_conduction_band_eV": 1.33, "growth_for_these_limits": "the best for each doping"}, "ground_state": {"method": "r²SCAN", "program": "our DFT code", "energy_above_hull_meV_per_atom": 5, "magnetic_order": "none"}, "notes_on_the_results": {"notes": ["Aligned by the mean electrostatic potential, HSE06's valence-band top lies 0.79 eV below r²SCAN's, and its conduction-band bottom 0.03 eV above r²SCAN's, whose gap is 2.03 eV with the supercell's settings. HSE06 can make a gap this wide too narrow, and both limits too hopeful. In our tests the limits were up to 0.7 eV too hopeful in main-group oxides and nitrides, and the gaps fell shortest in salts, while those of titanates and a tantalate were about right. The chemical potentials are bounded by the crystal's competing phases, calculated in our DFT code with r²SCAN at 0 K. Any lower form of its own formula is ignored. These energies put the crystal 5 meV per atom above its competing phases of other formulas, which is within the functional's error, so it is taken as level with them, which narrows the chemical potentials' range or fixes them.", "p-type limit: −0.09 eV, counted from the valence-band top into the gap, and so inside the band. Only with the Fermi level there would Al on Cu (2+) cost nothing. In a gap this wide, the error in that edge leaves it open whether p-type doping is hindered. This is with chemical potentials, counted from the elements at 0 K, of −0.43 eV for Cu, −2.59 eV for Al, 0.00 eV for Se and −0.44 eV for S, in equilibrium with elemental Se, solid CuAlS₂ from the Materials Project, solid CuAlSe₂ from the Materials Project and solid Cu₂AlSe₃ from OQMD. The limit depends on how stable solid Cu₂AlSe₃ really is, for which only a predicted structure was used.", "In that growth, with the Fermi level at the valence-band top, the formation energies, in the order in which the donors would pin it, are 0.18 eV for Al on Cu (2+), 0.93 eV for interstitial Cu (+), 3.01 eV for interstitial Al (3+), 2.06 eV for the Se vacancy (2+), 2.14 eV for the S vacancy (2+), 1.66 eV for Se on Al (+), 2.00 eV for Se on Cu (+), 2.10 eV for Al on Cu (+, spin 1/2), 4.28 eV for interstitial Al (2+, spin 1/2), 6.84 eV for Al on S (3+), 7.17 eV for Al on Se (3+), 2.40 eV for S on Al (+), 3.00 eV for Cu on S (+), 6.03 eV for Al on S (2+, spin 1/2), 6.19 eV for Al on Se (2+, spin 1/2), 3.17 eV for Cu on Se (+), 3.63 eV for the Se vacancy (+, spin 1/2), 3.85 eV for the S vacancy (+, spin 1/2), 5.64 eV for Al on S (+) and 5.79 eV for Al on Se (+). Where a defect costs more at a greater charge, by these energies it never takes that charge with the Fermi level in the gap. Al on Cu (2+) has 3 S at 2.28 Å and 1 Se at 2.37 Å, where Cu had 3 S at 2.30 Å and 1 Se at 2.44 Å.", "n-type limit: 1.33 eV, counted from the conduction-band bottom into the gap. With the Fermi level there, the Cu vacancy (−) costs nothing. This is with chemical potentials, counted from the elements at 0 K, of 0.00 eV for Cu, −2.06 eV for Al, −0.48 eV for Se and −0.91 eV for S, in equilibrium with elemental Cu, solid CuAlS₂ from the Materials Project, solid CuAlSe₂ from the Materials Project and solid Cu₃Se₂ from the Materials Project.", "In that growth, with the Fermi level at the conduction-band bottom, the formation energies, in the order in which the acceptors would pin it, are −1.33 eV for the Cu vacancy (−), −2.26 eV for Cu on Al (2−), −1.13 eV for Cu on Al (−, spin 1/2), −1.83 eV for the Al vacancy (3−), −0.99 eV for the Al vacancy (2−, spin 1/2), 1.46 eV for interstitial S (2−), 1.61 eV for the S vacancy (2−), 2.51 eV for the S vacancy (3−, spin 1/2), 2.81 eV for the Se vacancy (3−, spin 1/2), 2.86 eV for Cu on S (3−), 1.93 eV for the Se vacancy (2−), 3.95 eV for Cu on S (4−, spin 1/2), 2.05 eV for interstitial Se (2−), 3.80 eV for Cu on Se (3−), 5.17 eV for Cu on Se (4−, spin 1/2), 2.82 eV for Cu on S (2−, spin 1/2), 3.29 eV for Cu on Se (2−, spin 1/2), 1.79 eV for the S vacancy (−, spin 1/2), 7.28 eV for Al on S (4−, spin 1/2), 5.64 eV for Al on S (3−), 1.99 eV for interstitial S (−, spin 1/2), 6.21 eV for Al on Se (3−), 2.12 eV for the Se vacancy (−, spin 1/2), 2.34 eV for Cu on S (−), 5.24 eV for Al on S (2−, spin 1/2), 2.63 eV for interstitial Se (−, spin 1/2), 5.49 eV for Al on Se (2−, spin 1/2), 2.95 eV for Cu on Se (−), 5.35 eV for Al on S (−) and 5.42 eV for Al on Se (−, spin 1). Where a defect costs more at a greater charge, by these energies it never takes that charge with the Fermi level in the gap. Around the Cu vacancy (−), its 3 nearest S (at first 2.30 Å away) move about 0.05 Å inwards, and its nearest Se (at first 2.44 Å away) moves about 0.1 Å inwards.", "The Se vacancy (3+), S on Cu (3+), S on Cu (+), S on Cu (2+), S on Al (3+), S on Al (2+), Se on Cu (3+), Se on Cu (2+), Se on Al (3+), Se on Al (2+), Cu on S (3+), Cu on S (2+), Cu on Se (3+), Cu on Se (2+), Al on S (5+), Al on S (4+), Al on Se (5+) and Al on Se (4+) are left out, since each doesn't hold that charge here, and takes electrons from the valence band or from distant atoms. Whether a defect holds a charge was tested only in PBEsol or r²SCAN, so a state that is left out might be held with the Fermi level between r²SCAN's band edge and HSE06's. The p-type limit lies beyond r²SCAN's own band edge, so such a state could pin the Fermi level sooner. A hole or an electron in a wide orbital that is made of a band's own states is taken to move with that band's edge from r²SCAN to HSE06. The formation energies above include that change, which is 1.57 eV for Al on S (3+), 0.79 eV for Al on S (2+, spin 1/2), 1.57 eV for Al on Se (3+), 0.79 eV for Al on Se (2+, spin 1/2) and 0.03 eV for Al on S (4−, spin 1/2)."]}, "run_times": {"this_property": ["Our DFT code, r²SCAN single point (8 atoms, 60 k-points): 7 s on 4 vCPUs (AMD EPYC).", "Our DFT code, HSE06 single point with band energies (8 atoms, 60 k-points, bands at 2 k-points): 55 s on 16 vCPUs (AMD EPYC).", "Our DFT code, r²SCAN single point with band energies (8 atoms, 128 k-points, bands at 4 k-points): 12 s on 4 vCPUs (AMD EPYC).", "Our DFT code, r²SCAN DFPT Γ-point phonons, permittivity and Born charges with their ground state (8 atoms, 96 k-points, further k-points of its own for the field's response): 36 s on 16 vCPUs (AMD EPYC).", "pydefect, finite-size charge corrections, 169 runs: 2 to 4 s each on 4 vCPUs, summing to 6.1 min.", "Its runs, timed or not, include those on the perfect crystal, and any on an element, but not those behind its hull of competing phases."]}}